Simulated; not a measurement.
{"material": "amorphous Hf₄₇Ta₃₇W₁₆ oxide", "family": "optical oxide films and glasses", "design": {"base": "Hf", "second": "Ta", "second_percent": 37, "third": "W", "third_percent": 16, "fourth": null, "fourth_percent": 0}, "nominal_atomic_percent": {"Hf": 14.05, "O": 70.1, "Ta": 11.06, "W": 4.78}, "method": "One cell of this glass, which learned potentials quenched from the melt and DFT then relaxed. One cell's values scatter about the glass's. Springs kept the hot anions from pairing. So fast a quench leaves more disorder than a real glass has, and the composition may really crystallise or unmix. VASP then calculated the cells in r²SCAN+rVV10 at one k-point, without spin. A cell counts as relaxed if no force is over 0.15 eV/Å. A learned potential proposes how the ions follow a strain or a field, and directions in which it slides are pinned. That can leave one cell's modulus a fifth too high. The moduli are Voigt's averages, an upper bound. Neighbours are counted within 1.32 times the cation's usual distance to its three nearest anions, and their means are over the cations. The mean bond length averages each kind of bond's median. The formation energy is from the elements' crystals and molecules, whose runs had their own cutoff and k-meshes, with no correction. The electrons' responses are plain r²SCAN's. The spectrum is of independent electrons on a finer mesh, with the empty bands raised by HSE06's shift. Tauc's line is fitted where α is 30,000 to 200,000 per cm, and no gap is given where it ends well below the cells' lowest transitions. The index is at 633 nm, from ε∞ in a finite field, with that spectrum's dispersion.", "check_against_measurements": {"summary": "Against measurements on dense films and bulk glasses of oxides and oxynitrides, this method's mean error, and its root-mean-square error in a change, were: density 1% low and 5% (45 cases); Young's modulus 18% low and 21% (29 cases); index 1% high and 3% (34 cases); dielectric constant κ 3% low and 37% (76 cases); Tauc gap 13% low and 23% (31 cases, and 1 with no value). Over amorphous materials of all sorts, they were 1% high and 2% for 50 bond lengths, and 1% high and 13% for 53 coordination numbers. No formation energy or thermal conductivity was compared.", "properties": {"density": {"bar": "met", "least_change_taken_as_resolved": "12%"}, "Young's modulus": {"bar": "missed, with an error in a change of 21% (23% among films), against a bar of 11% and 64% for predicting no change", "least_change_taken_as_resolved": "26%"}, "refractive index": {"bar": "missed, with an error in a change of 4.1% among films, against a bar of 3.5% and 19% for predicting no change", "least_change_taken_as_resolved": "7%"}, "dielectric constant κ": {"bar": "missed, with an error in a change of 37% (45% among films), against a bar of 15% and 90% for predicting no change", "least_change_taken_as_resolved": "57%"}, "Tauc gap": {"bar": "missed, with an error in a change of 23%, against a bar of 9% and 39% for predicting no change", "least_change_taken_as_resolved": "26%"}, "mean bond length": {"bar": "missed, with an error in a change of 2.7% among films, against a bar of 2% and 22% for predicting no change", "least_change_taken_as_resolved": "4%"}, "mean coordination number": {"bar": "missed, with an error in a change of 13% (15% among films), against a bar of 10% and 69% for predicting no change", "least_change_taken_as_resolved": "17%"}}}, "atoms_in_the_cell": {"Hf": 14, "O": 68, "Ta": 10, "W": 5}, "density_g_per_cm3": 7.899, "mean_coordination": 5.793, "mean_bond_length_angstrom": 2.016, "formation_energy_ev_per_atom": -3.153, "failures": ["It gave no elastic constants. They came out unstable, which this method's noise can cause."], "structure_from_the_learned_potential": {"cubic_cell_side_angstrom": 11.086, "positions_angstrom": {"Hf": [[5.127, 0.756, 0.068], [6.299, 1.171, 3.145], [0.326, 10.517, 2.26], [1.769, 9.157, 7.721], [8.282, 10.608, 5.467], [6.222, 8.87, 10.706], [7.05, 3.63, 9.699], [4.842, 7.214, 8.472], [2.553, 2.187, 1.467], [3.266, 8.789, 0.862], [8.009, 7.29, 7.406], [2.373, 1.397, 8.917], [0.182, 4.054, 8.419], [5.726, 1.677, 6.92]], "O": [[3.617, 5.624, 9.21], [5.798, 5.094, 10.637], [4.387, 5.943, 6.845], [5.029, 1.571, 4.812], [2.51, 6.889, 0.708], [3.059, 1.296, 10.771], [6.463, 3.391, 5.946], [7.075, 10.198, 3.655], [1.799, 6.852, 4.712], [4.869, 5.185, 4.423], [0.112, 2.026, 8.807], [0.476, 7.84, 6.871], [0.824, 8.609, 9.589], [3.219, 9.066, 2.877], [2.228, 9.67, 5.754], [9.01, 3.623, 4.901], [10.061, 4.364, 10.008], [9.521, 0.682, 6.62], [0.788, 5.906, 9.362], [7.56, 5.069, 8.217], [10.438, 7.227, 0.734], [0.627, 2.622, 0.537], [7.118, 7.13, 0.871], [8.174, 5.524, 2.694], [7.024, 0.884, 1.278], [4.042, 1.178, 7.91], [2.202, 3.406, 8.512], [7.913, 9.454, 0.756], [6.052, 7.796, 6.798], [4.098, 7.957, 4.95], [4.34, 9.993, 10.695], [5.474, 8.995, 1.629], [7.347, 5.959, 5.772], [8.798, 2.094, 10.466], [6.477, 7.402, 3.68], [6.716, 0.045, 6.522], [4.846, 5.648, 1.786], [2.988, 4.001, 0.516], [6.665, 10.777, 10.113], [9.012, 8.053, 2.748], [7.837, 1.414, 4.398], [1.536, 9.686, 0.929], [3.696, 3.411, 5.989], [4.446, 1.166, 1.927], [6.765, 7.838, 9.075], [9.171, 10.96, 9.3], [9.628, 3.406, 7.438], [4.621, 7.523, 10.566], [9.62, 5.96, 6.683], [9.486, 2.505, 2.281], [5.736, 2.395, 10.393], [3.542, 8.572, 8.156], [1.427, 10.94, 8.257], [3.203, 3.247, 3.212], [0.239, 2.497, 4.497], [8.582, 8.809, 6.29], [9.448, 7.403, 9.074], [9.958, 0.183, 3.94], [7.905, 4.165, 0.473], [6.0, 3.211, 3.055], [9.953, 11.053, 0.988], [1.11, 4.966, 6.753], [5.242, 3.57, 8.25], [1.47, 0.933, 2.518], [0.695, 9.007, 3.602], [10.455, 4.896, 1.586], [10.556, 6.163, 4.005], [7.516, 2.18, 8.13]], "Ta": [[3.72, 4.326, 7.672], [6.655, 5.405, 1.284], [7.126, 8.718, 2.497], [5.511, 6.823, 5.235], [8.402, 0.156, 11.073], [9.395, 1.467, 8.272], [0.219, 6.315, 5.891], [10.032, 3.329, 0.498], [3.773, 5.609, 0.143], [8.041, 4.285, 6.431]], "W": [[10.907, 7.231, 10.044], [9.728, 6.364, 2.451], [2.317, 8.559, 4.35], [9.735, 2.084, 4.011], [4.584, 3.395, 4.287]]}}, "structure_relaxed_by_dft": {"cubic_cell_side_angstrom": 10.991, "positions_angstrom": {"Hf": [[5.051, 0.729, 0.042], [6.219, 1.124, 3.093], [0.258, 10.407, 2.276], [1.841, 9.142, 7.617], [8.179, 10.467, 5.428], [6.173, 8.772, 10.607], [6.964, 3.635, 9.617], [4.847, 7.117, 8.4], [2.485, 2.147, 1.478], [3.21, 8.723, 0.813], [8.041, 7.17, 7.413], [2.253, 1.396, 8.879], [0.138, 4.089, 8.307], [5.577, 1.662, 6.841]], "O": [[3.566, 5.588, 9.117], [5.712, 5.025, 10.596], [4.335, 5.909, 6.747], [4.949, 1.524, 4.734], [2.391, 6.842, 0.648], [3.006, 1.258, 10.702], [6.289, 3.373, 5.809], [6.956, 10.084, 3.661], [1.91, 6.784, 4.683], [4.794, 5.162, 4.376], [0.07, 2.045, 8.704], [0.539, 7.833, 6.803], [1.041, 8.507, 9.517], [3.222, 9.03, 2.827], [2.281, 9.704, 5.674], [8.871, 3.58, 4.828], [9.858, 4.33, 9.86], [9.438, 0.705, 6.473], [0.797, 5.798, 9.402], [7.461, 5.083, 8.142], [10.419, 7.266, 0.831], [0.597, 2.594, 0.476], [7.049, 7.032, 0.914], [8.147, 5.463, 2.711], [6.958, 0.873, 1.237], [3.911, 1.145, 7.846], [2.131, 3.395, 8.518], [7.866, 9.349, 0.738], [6.096, 7.69, 6.779], [4.166, 7.987, 4.925], [4.268, 9.899, 10.539], [5.422, 8.966, 1.595], [7.391, 5.889, 5.701], [8.658, 2.071, 10.299], [6.426, 7.255, 3.593], [6.637, 0.049, 6.5], [4.737, 5.632, 1.793], [2.917, 3.947, 0.516], [6.593, 10.662, 9.985], [8.958, 8.007, 2.798], [7.746, 1.388, 4.36], [1.498, 9.63, 0.93], [3.606, 3.337, 5.913], [4.384, 1.139, 1.918], [6.78, 7.71, 9.04], [9.078, 10.842, 9.144], [9.54, 3.362, 7.31], [4.575, 7.443, 10.485], [9.709, 5.842, 6.773], [9.471, 2.484, 2.278], [5.682, 2.328, 10.206], [3.62, 8.528, 8.041], [1.297, 10.85, 8.211], [3.134, 3.241, 3.174], [0.2, 2.411, 4.634], [8.568, 8.694, 6.249], [9.493, 7.396, 9.059], [9.82, 0.103, 3.874], [7.804, 4.084, 0.519], [5.942, 3.198, 2.964], [9.882, 10.984, 0.925], [1.333, 4.989, 6.763], [5.128, 3.561, 8.138], [1.361, 0.949, 2.547], [0.707, 8.877, 3.591], [10.386, 4.885, 1.521], [10.523, 6.08, 4.03], [7.432, 2.295, 7.919]], "Ta": [[3.576, 4.314, 7.568], [6.566, 5.309, 1.381], [7.074, 8.623, 2.467], [5.503, 6.768, 5.211], [8.323, 0.149, 10.923], [9.293, 1.466, 8.145], [0.343, 6.276, 5.862], [9.908, 3.318, 0.47], [3.693, 5.558, 0.143], [7.908, 4.17, 6.375]], "W": [[10.946, 7.217, 10.049], [9.691, 6.326, 2.471], [2.362, 8.522, 4.316], [9.631, 2.022, 4.016], [4.538, 3.376, 4.239]]}}, "run_times": ["melt and quench on the learned potential PET-MAD-S 1.6 (with VASP's single points, to correct its pressure), 6 runs (97 to 104 atoms): 8,355 to 15,419 s each on 4 vCPUs (AMD EPYC).", "r²SCAN+rVV10 relaxation in VASP, 6 runs (97 to 104 atoms): 431 to 1,634 s each on 16 vCPUs (AMD EPYC, Intel Xeon).", "r²SCAN response to a field in VASP, 4 runs (97 to 104 atoms): 2,169 to 3,752 s each on 16 vCPUs (AMD EPYC, Intel Xeon).", "r²SCAN response to a field in VASP (again, by damped steps, as the Born charges had missed their sum rule) (97 atoms): 3,104 s on 16 vCPUs (AMD EPYC).", "r²SCAN+rVV10 force constants in VASP, 4 runs (97 to 104 atoms): 596 to 820 s each on 16 vCPUs (AMD EPYC, Intel Xeon).", "r²SCAN+rVV10 elastic constants in VASP, 5 runs (97 to 104 atoms): 1,424 to 1,932 s each on 16 vCPUs (AMD EPYC, Intel Xeon).", "HSE06 levels in VASP, 4 runs (97 to 104 atoms): 266 to 383 s each on 16 vCPUs (AMD EPYC, Intel Xeon).", "r²SCAN optical spectrum in VASP, 4 runs (97 to 104 atoms): 764 to 1,155 s each on 16 vCPUs (AMD EPYC, Intel Xeon).", "r²SCAN+rVV10 elastic constants in VASP, with no result: 976 s on 16 vCPUs (Intel Xeon)."]}